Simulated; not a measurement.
{"material": "amorphous TiO₂", "defect": "Cu in place of Ti", "method": "These results are calculated by density functional theory, in the hybrid HSE06 unless a key names another functional. The film is modelled by 6 periodic cells, with no surface, which were chosen from 8 for a low energy and a wide gap. First the learned potential PET-MAD-S 1.6 quenched them from the melt at about 50 K/ps, with springs to keep hot anions from pairing. r²SCAN then aged each by keeping whichever of over 100 local disturbances lowered it, and r²SCAN+rVV10 relaxed it to zero stress. Plain r²SCAN then relaxed its atoms once more. Each site is a random Ti atom of a cell. The film only relaxes about the defect, and isn't melted or annealed with it, so an impurity that was there during growth may be bonded otherwise. Our plane-wave PAW DFT code relaxed each charge at fixed volume and spin, first in r²SCAN (500 eV) from distorted starts and from the neighbouring charges' structures, and then in HSE06 (450 eV) from the best of those, at Γ. Spin–orbit coupling and zero-point motion are left out. Charged cells have Kumagai and Oba's correction, and vertical levels that of Gake et al., both in our own code, with the film's dielectric constants from perturbation theory in r²SCAN, at Γ in one to three of its cells.", "known_error": "In our tests, mostly on vacancies, H and main-group guests in oxides and nitrides, a site's thermodynamic level in HSE06 moved by 0.05 eV in VASP at the same structures (root mean square), by 0.2 in a cell four times as large, and by 0.2 with 60% more starts, which moved a mean of six sites by 0.1. Most hardly moved, and a few by 1 eV or more. Those starts moved HSE06's vertical levels by 0.4 eV, and formation energies in both HSE06 and r²SCAN by 0.2, apart from two sites in Si₃N₄. Where we compared them, HSE06's gaps of such cells lay from about 1.5 eV under measured ones (SiO₂ and AlN) to about 1 over (Nb₂O₅), so whether a level near an edge is in a real film's gap isn't settled.", "check_against_measurements": "In HSE06, eleven vertical levels in amorphous oxides were 0.9 eV from measured absorption, photoemission and detrapping energies (root mean square), which misses our bar of 0.6, though an absorption also has the attraction that these leave out. The error in a change was 1.2 eV, against 2.1 for predicting none. HSE06's thermodynamic levels in two silicate glasses failed against redox potentials in melts: under 80% of pairs were in order, and changes were worse than predicting none. A melt compensates each charge and these cells don't, and the errors follow the defect's charge, by about 1 eV for each unit.", "definitions": "A level is the Fermi level at which two relaxed charges are equal in energy, whatever barrier lies between them. A vertical level keeps the atoms of its first charge, and has no attraction between electron and hole. Each method's edges are its own highest filled and lowest empty levels of the same cell with nothing added. They can be tail states, and they and the film's own traps can lie on the miscoordinated atoms that a fast quench leaves. U is the level at which a charge gains an electron less that at which it loses one. It is given only at sites where every carrier is on or beside the defect, and the spin on the Cu changes in both steps with no bond between anions made or broken, so its mean needn't be the difference of the mean levels. A carrier counts as spread if under about half of it lies in a sphere of 15 atoms' volume. So small a cell can't hold a shallow, hydrogen-like state. A state with no unpaired electron is spin-restricted. Each method has its own state of each charge, which is the lowest that it found, except that one with a spread carrier has to be 0.7 eV lower to count, and one with a carrier trapped elsewhere 0.5 eV. Charges that weren't tried can be lower, as the film itself can trap further carriers. A bond is any contact within 0.45 Å of the covalent radii's sum that no third atom bridges at over 80°. Formation energies have the Fermi level at the method's own valence edge, and exchange atoms with fcc Cu and ω-Ti. They leave out what the glass itself gained, where undoing the defect shows a gain. If the Cu held all the change, its formal valence would be the charge plus 4. An atom's spin or share is that in its Voronoi cell.", "charges_tried": ["0", "−1", "−2", "−3"], "site": "1 of 6", "place_angstrom": [8.46, 3.6, 6.33], "bonds_of_the_Ti_that_was_there_in_r2scan": "O at 1.74, O at 1.93, O at 1.98, O at 2.02, O at 2.10, O at 2.15 Å", "the_host_cells_atoms_by_number_of_bonds_in_r2scan": {"O": {"2": 14, "3": 55, "4": 3}, "Ti": {"4": 1, "5": 11, "6": 22, "7": 2}}, "structure_before_relaxing_made_from_the_r2scan_host": {"lattice_angstrom": [[10.664, 0.099, 0.021], [0.099, 10.546, 0.112], [0.021, 0.118, 11.075]], "positions_angstrom": {"O1": [8.8, 3.4, 10.56], "O2": [9.72, 7.33, 10.16], "O3": [4.75, 6.49, 8.78], "O4": [3.1, 1.81, 10.62], "O5": [5.94, 9.86, 2.09], "O6": [5.13, 2.06, 8.07], "O7": [6.82, 10.5, 8.27], "O8": [3.29, 4.92, 2.75], "O9": [7.16, 10.32, 5.16], "O10": [10.29, 5.09, 1.02], "O11": [1.79, 2.48, 8.04], "O12": [2.86, 7.14, 7.31], "O13": [4.77, 0.85, 5.67], "O14": [10.26, 10.37, 5.11], "O15": [7.7, 7.9, 4.35], "O16": [4.46, 7.49, 2.28], "O17": [3.17, 9.18, 0.49], "O18": [6.52, 1.99, 11.0], "O19": [8.03, 10.03, 11.21], "O20": [10.56, 7.24, 7.83], "O21": [1.97, 7.42, 9.89], "O22": [2.68, 9.36, 2.98], "O23": [3.44, 0.05, 8.22], "O24": [3.84, 6.53, 4.94], "O25": [1.55, 10.35, 9.68], "O26": [4.18, 1.03, 3.21], "O27": [5.15, 9.0, 4.48], "O28": [8.65, 10.0, 3.05], "O29": [1.54, 6.83, 1.8], "O30": [9.84, 3.79, 7.91], "O31": [1.67, 1.27, 3.7], "O32": [7.6, 3.96, 4.65], "O33": [9.68, 2.14, 3.57], "O34": [9.09, 7.87, 1.73], "O35": [2.23, 4.7, 11.14], "O36": [9.08, 6.11, 3.54], "O37": [8.79, 5.57, 6.03], "O38": [9.51, 9.46, 8.94], "O39": [1.17, 9.17, 7.6], "O40": [0.3, 9.16, 2.86], "O41": [4.83, 3.27, 4.34], "O42": [8.1, 3.45, 1.87], "O43": [4.47, 4.78, 6.66], "O44": [0.3, 9.07, 0.34], "O45": [8.47, 1.62, 6.17], "O46": [6.2, 7.94, 11.08], "O47": [2.41, 3.32, 5.16], "O48": [3.74, 4.14, 9.2], "O49": [6.92, 1.63, 3.42], "O50": [5.19, 10.28, 10.47], "O51": [0.47, 2.68, 10.43], "O52": [5.61, 3.86, 1.54], "O53": [7.49, 5.64, 0.33], "O54": [6.21, 4.44, 9.73], "O55": [10.56, 7.53, 4.98], "O56": [2.18, 8.62, 5.2], "O57": [6.32, 6.72, 5.97], "O58": [9.71, 1.13, 1.04], "O59": [5.24, 8.75, 7.02], "O60": [1.5, 4.92, 8.7], "O61": [6.12, 5.5, 3.34], "O62": [4.41, 6.05, 11.19], "O63": [0.78, 4.79, 3.56], "O64": [0.85, 3.05, 1.94], "O65": [8.29, 8.88, 6.92], "O66": [8.31, 1.38, 9.09], "O67": [10.45, 3.67, 5.52], "O68": [1.2, 5.61, 6.14], "O69": [10.38, 1.09, 7.86], "O70": [7.39, 6.85, 8.74], "O71": [2.15, 0.57, 5.9], "O72": [7.06, 3.81, 7.34], "Ti73": [9.82, 2.92, 1.1], "Ti74": [3.1, 5.91, 9.79], "Ti75": [6.64, 3.42, 3.13], "Ti76": [5.33, 3.8, 8.12], "Ti77": [3.32, 10.65, 10.24], "Ti78": [4.73, 5.55, 1.94], "Ti79": [8.93, 7.76, 8.34], "Ti80": [7.44, 5.97, 4.61], "Ti81": [0.98, 4.05, 7.27], "Ti82": [3.41, 1.68, 4.71], "Ti83": [3.72, 8.1, 3.95], "Ti84": [9.38, 8.11, 3.58], "Ti85": [5.81, 10.7, 3.7], "Ti86": [1.64, 8.59, 1.57], "Ti87": [0.62, 2.85, 3.87], "Ti88": [0.65, 8.61, 9.5], "Ti89": [4.6, 6.89, 6.95], "Ti90": [1.29, 10.05, 4.34], "Ti91": [9.83, 2.5, 9.2], "Ti92": [6.24, 6.41, 10.04], "Ti93": [1.54, 0.41, 7.6], "Ti94": [1.39, 4.95, 1.73], "Ti95": [1.28, 7.54, 6.52], "Ti96": [9.12, 6.42, 0.58], "Ti97": [3.77, 4.58, 4.9], "Ti98": [5.05, 0.29, 7.38], "Ti99": [10.35, 5.62, 4.93], "Ti100": [9.4, 9.91, 1.3], "Ti101": [5.06, 8.83, 0.93], "Ti102": [8.68, 0.77, 4.37], "Ti103": [2.23, 3.2, 9.84], "Ti104": [6.75, 8.65, 5.86], "Ti105": [7.0, 3.58, 0.18], "Ti106": [6.84, 0.49, 10.09], "Ti107": [8.76, 10.77, 7.73], "Cu108": [8.46, 3.6, 6.33]}}, "gap_in_hse06_ev": 4.27, "gap_in_r2scan_ev": 3.01, "levels": [{"charges": "0/−1", "above_valence_edge_in_hse06_ev": 1.94, "below_conduction_edge_in_hse06_ev": 2.33, "above_valence_edge_in_r2scan_ev": 0.65}, {"charges": "−1/−2", "above_valence_edge_in_hse06_ev": 1.42, "below_conduction_edge_in_hse06_ev": 2.85, "above_valence_edge_in_r2scan_ev": 1.22}, {"charges": "−2/−3", "above_valence_edge_in_hse06_ev": 3.67, "below_conduction_edge_in_hse06_ev": 0.6, "above_valence_edge_in_r2scan_ev": 2.63}, {"charges": "0/−2", "above_valence_edge_in_hse06_ev": 1.68, "below_conduction_edge_in_hse06_ev": 2.59, "above_valence_edge_in_r2scan_ev": 0.94}], "vertical_levels": [{"from_charge": "0", "to_charge": "−1", "above_valence_edge_in_hse06_ev": 4.14, "below_conduction_edge_in_hse06_ev": 0.13}, {"from_charge": "−1", "to_charge": "−2", "above_valence_edge_in_hse06_ev": 2.46, "below_conduction_edge_in_hse06_ev": 1.8}, {"from_charge": "−2", "to_charge": "−1", "above_valence_edge_in_hse06_ev": 0.45, "below_conduction_edge_in_hse06_ev": 3.82}, {"from_charge": "−2", "to_charge": "−3", "above_valence_edge_in_hse06_ev": 4.56, "below_conduction_edge_in_hse06_ev": -0.29, "notes_on_hse06": ["Here it lies within the conduction band."]}, {"from_charge": "−3", "to_charge": "−2", "above_valence_edge_in_hse06_ev": 2.27, "below_conduction_edge_in_hse06_ev": 2.0}], "u_by_charge_in_hse06_ev": {"−2": 2.25}, "states_in_hse06": [{"charge": "0", "unpaired_electrons": 1, "carriers": "on or beside the defect", "lowest_of_the_charges_tried_at_fermi_levels": "below 1.68 eV", "formation_energy_in_r2scan_ev": 9.89, "bonds_of_the_added_Cu": "O at 1.94, O at 1.98, O at 2.01, O at 2.08, O at 2.19 Å", "new_bonds_between_anions": ["O54–O72 at 1.43 Å"], "atoms_with_most_spin": [{"atom": "Cu108", "spin": 0.75}], "other_minima": [{"uncorrected_energy_over_this_in_hse06_ev": 0.58, "unpaired_electrons": 3}, {"uncorrected_energy_over_this_in_hse06_ev": 0.7, "unpaired_electrons": 1}, {"uncorrected_energy_over_this_in_hse06_ev": 1.15, "unpaired_electrons": 1, "carriers": "some trapped elsewhere in the film"}, {"uncorrected_energy_over_this_in_hse06_ev": 1.42, "unpaired_electrons": 3}], "unpaired_electrons_tried_in_either_method": [1, 3], "starts": {"HSE06": 7, "r²SCAN": 20}, "largest_force_ev_per_angstrom": 0.028, "relaxed_positions_of_atoms_that_moved_over_0.15_angstrom": {"O6": [5.06, 2.15, 7.79], "O12": [2.79, 6.97, 7.45], "O18": [6.51, 2.1, 10.89], "O20": [10.43, 7.25, 7.63], "O32": [7.46, 3.93, 4.74], "O46": [6.12, 8.07, 11.0], "O47": [2.49, 3.32, 5.01], "O50": [5.17, 10.42, 10.56], "O54": [6.34, 4.46, 9.51], "O62": [4.71, 5.91, 11.21], "O67": [10.65, 3.63, 5.53], "O72": [6.93, 4.24, 8.23], "Ti74": [2.84, 6.13, 9.12], "Ti76": [5.1, 3.88, 8.04], "Ti88": [0.65, 8.8, 9.58], "Ti97": [3.79, 4.58, 4.72], "Ti103": [2.21, 3.37, 9.92], "Ti105": [7.09, 3.62, 0.29], "Cu108": [8.59, 3.52, 6.25]}}, {"charge": "−1", "unpaired_electrons": 2, "carriers": "on or beside the defect", "formation_energy_in_r2scan_ev": 10.54, "correction_included_in_hse06_ev": 0.07, "bonds_of_the_added_Cu": "O at 1.88, O at 1.95, O at 1.96, O at 1.98, O at 2.01, O at 2.29 Å", "atoms_with_most_spin": [{"atom": "Cu108", "spin": 1.05}, {"atom": "O37", "spin": 0.38, "from_the_added_atom_angstrom": 2.0, "bonds": "Ti at 1.93, Cu at 1.96, Ti at 2.06 Å"}, {"atom": "O32", "spin": 0.12, "from_the_added_atom_angstrom": 2.0, "bonds": "Ti at 1.83, Cu at 1.95, Ti at 1.96 Å"}, {"atom": "O67", "spin": 0.12, "from_the_added_atom_angstrom": 2.0, "bonds": "Cu at 1.98, Ti at 2.00, Ti at 2.03, Ti at 2.21 Å"}], "other_minima": [{"uncorrected_energy_over_this_in_hse06_ev": 0.22, "unpaired_electrons": 0}, {"uncorrected_energy_over_this_in_hse06_ev": 0.4, "unpaired_electrons": 0}, {"uncorrected_energy_over_this_in_hse06_ev": 1.36, "unpaired_electrons": 0}, {"uncorrected_energy_over_this_in_hse06_ev": 1.6, "unpaired_electrons": 2, "carriers": "some trapped elsewhere in the film"}], "unpaired_electrons_tried_in_either_method": [0, 2], "starts": {"HSE06": 5, "r²SCAN": 17}, "largest_force_ev_per_angstrom": 0.02, "relaxed_positions_of_atoms_that_moved_over_0.15_angstrom": {"O6": [5.2, 2.07, 8.25], "O13": [4.71, 0.99, 5.83], "O26": [4.13, 1.05, 3.36], "O41": [5.01, 3.5, 4.29], "O45": [8.47, 1.41, 6.19], "O61": [6.24, 5.63, 3.25], "Ti76": [5.52, 3.84, 8.06], "Ti82": [3.24, 1.56, 4.85], "Ti98": [5.06, 0.44, 7.49], "Cu108": [8.62, 3.69, 6.28]}}, {"charge": "−2", "unpaired_electrons": 1, "carriers": "on or beside the defect", "lowest_of_the_charges_tried_at_fermi_levels": "above 1.68 eV and below 3.67 eV", "formation_energy_in_r2scan_ev": 11.76, "correction_included_in_hse06_ev": 0.2, "bonds_of_the_added_Cu": "O at 1.86, O at 1.98, O at 2.07, O at 2.10, O at 2.27, O at 2.29 Å", "atoms_with_most_spin": [{"atom": "Cu108", "spin": 0.78}], "unpaired_electrons_tried_in_either_method": [1], "starts": {"HSE06": 3, "r²SCAN": 12}, "largest_force_ev_per_angstrom": 0.031, "relaxed_positions_of_atoms_that_moved_over_0.15_angstrom": {"O37": [8.8, 5.8, 6.0], "O45": [8.48, 1.29, 6.18], "Ti76": [5.5, 3.84, 8.04], "Cu108": [8.62, 3.57, 6.35]}}, {"charge": "−3", "unpaired_electrons": 0, "carriers": "on or beside the defect", "lowest_of_the_charges_tried_at_fermi_levels": "above 3.67 eV", "formation_energy_in_r2scan_ev": 14.39, "correction_included_in_hse06_ev": 0.38, "bonds_of_the_added_Cu": "O at 1.92, O at 1.92, O at 2.02 Å", "other_minima": [{"uncorrected_energy_over_this_in_hse06_ev": 0.0, "unpaired_electrons": 2, "carriers": "some trapped elsewhere in the film"}], "unpaired_electrons_tried_in_either_method": [0, 2], "starts": {"HSE06": 2, "r²SCAN": 13}, "largest_force_ev_per_angstrom": 0.022, "relaxed_positions_of_atoms_that_moved_over_0.15_angstrom": {"O2": [9.95, 7.16, 10.3], "O5": [5.86, 9.93, 1.98], "O6": [5.33, 1.98, 8.42], "O7": [6.83, 10.36, 8.37], "O9": [6.99, 10.38, 5.05], "O13": [4.65, 1.13, 5.99], "O14": [10.21, 10.11, 4.95], "O25": [1.52, 10.2, 9.65], "O26": [4.17, 1.07, 3.43], "O30": [9.93, 3.89, 8.08], "O32": [7.81, 4.22, 4.56], "O33": [9.71, 2.1, 3.74], "O37": [8.86, 6.12, 6.22], "O38": [9.48, 9.24, 8.85], "O41": [5.13, 3.66, 4.3], "O45": [8.55, 1.12, 6.21], "O47": [2.53, 3.22, 5.03], "O55": [10.71, 7.51, 4.94], "O61": [6.31, 5.75, 3.17], "O65": [8.19, 8.84, 6.77], "O71": [2.03, 0.49, 5.95], "O72": [6.89, 3.89, 7.26], "Ti75": [6.81, 3.54, 3.2], "Ti79": [8.85, 7.32, 7.62], "Ti82": [3.21, 1.51, 4.92], "Ti85": [5.83, 10.78, 3.56], "Ti88": [0.47, 8.4, 9.44], "Ti93": [1.44, 0.31, 7.71], "Ti98": [5.07, 0.43, 7.58], "Ti104": [6.6, 8.71, 5.75], "Ti107": [8.71, 10.59, 7.9], "Cu108": [8.15, 2.99, 6.13]}}]}